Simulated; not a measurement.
{"formula": "La2MgAu4Al3", "space_group": "P-4m2", "property": "Bader charges", "method": {"name": "r²SCAN, with Bader's analysis of the density", "program": "our DFT code", "known_error": "In our tests on over 100 crystals, our DFT code's and VASP's mean charges of an element differed by 0.01 e in the median, and by about 0.3 e at most, in perchlorates, where our DFT code's match a calculation with all the electrons."}, "notes": ["Sites are numbered by element in the order of the structure's list, and are given only where an element's atoms differ by 0.05 e or more.", "A Bader charge is not an oxidation state: in a salt it's usually smaller, and in an alloy it also counts how the atoms share the space.", "Our own script averages the atoms' charges, and gives any maximum of the density on a bond between two like atoms of a non-metal or metalloid to those atoms.", "Electrons between the atoms, as in an electride, count as an atom's unless the density has a maximum there.", "The values leave out spin–orbit coupling."], "structure": {"cell": {"a": 4.51, "c": 10.494}, "sites": [["La", "2g", 0, 0.5, 0.2574], ["Mg", "1a", 0, 0, 0], ["Au", "1c", 0.5, 0.5, 0.5], ["Au", "1d", 0, 0, 0.5], ["Au", "2g", 0, 0.5, 0.8652], ["Al", "1b", 0.5, 0.5, 0], ["Al", "2g", 0, 0.5, 0.6255]], "relaxed_in": "r²SCAN", "starting_structure": "a calculated one from the Alexandria database"}, "values": {"mean_charges_e": {"La": 1.6, "Mg": 1.52, "Au": -2.3, "Al": 1.5}, "charges_of_unlike_sites_e": {"Au1": -1.84, "Au2": -1.84, "Au3": -2.77, "Al1": 1.29, "Al2": 1.6}, "mean_basin_volumes_Å3": {"La": 22.9, "Mg": 6.4, "Au": 32.9, "Al": 9.9}}, "ground_state": {"method": "r²SCAN", "program": "our DFT code", "energy_above_hull_meV_per_atom": 16, "magnetic_order": "none"}, "run_times": {"this_property": ["Our DFT code, r²SCAN single point with Bader charges (10 atoms, 432 k-points): 49 s on 4 vCPUs (AMD EPYC)."]}}